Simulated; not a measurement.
{"formula": "CoFeSe2", "space_group": "P-4m2", "property": "magnetic ground state among collinear orders", "method": {"name": "r²SCAN+rVV10", "program": "dft", "known_error": "On insulators without a U in our tests, it told rightly whether a magnet has a net moment or is an antiferromagnet in 124 of 135, missed measured ordered moments by 0.4 μB on average, and gave an order to 9 of 22 that really have none. Its competing phases and elements may have used one too. Put on one zero, their energies agreed within 0.13 meV per atom in nine of ten, but about one magnetic run in fifty ended in another state."}, "notes": ["The moments are spins alone, and a site's is that within a sphere whose radius is about 0.4 of its atom's shortest bond.", "r²SCAN's large moments can open a gap in a chalcogenide or pnictide of Fe, Co or Ni that is really a metal, as FeSe is, though a real gap may also be over twice as wide."], "caution": "Some of these results are doubtful; see the notes after them.", "structure": {"cell": {"a": 3.819, "c": 5.555}, "sites": [["Co", "1a", 0, 0, 0], ["Fe", "1b", 0.5, 0.5, 0], ["Se", "2g", 0, 0.5, 0.2643]], "relaxed_in": "r²SCAN+rVV10", "starting_structure": "a calculated one from the Alexandria database"}, "values": {"magnetic_order": "antiferromagnetic", "kind_of_order_is_decided_in_this_method": true, "net_moment_μB_per_formula_unit": 0.0, "site_moments_μB": {"Co": [1.86, -1.86], "Fe": [3.18, -3.18], "Se": [0.05, -0.05, 0.0]}, "list_of_orders": [{"order": "the ground state's order (spins opposed in half of the Co–Fe pairs at 2.70 Å, half of the Co–Co pairs at 3.82 Å and none at 5.55 Å)", "energy_meV_per_magnetic_atom": -246}, {"order": "spins opposed in half of the Co–Fe pairs at 2.70 Å, all of the Co–Co pairs at 3.82 Å and all at 5.55 Å", "energy_meV_per_magnetic_atom": -213}, {"order": "spins opposed in half of the Co–Fe pairs at 2.70 Å, all of the Co–Co pairs at 3.82 Å and none at 5.55 Å", "energy_meV_per_magnetic_atom": -207}, {"order": "Co opposed to Fe (spins opposed in all of the Co–Fe pairs at 2.70 Å, none of the Co–Co pairs at 3.82 Å and none at 5.55 Å)", "energy_meV_per_magnetic_atom": -88}, {"order": "parallel spins", "energy_meV_per_magnetic_atom": 0}]}, "ground_state": {"method": "r²SCAN+rVV10", "program": "dft", "energy_above_hull_meV_per_atom": 36}, "notes_on_the_results": {"notes": ["By their coarse meshes of k-points, the list's energies can be several meV off.", "Learned potentials relaxed some other structures of this formula and put them higher, and DFT didn't calculate them, so one may still be lower.", "Spins are opposed in half of the Co–Fe pairs at 2.70 Å and in half of the Co–Co pairs at 3.82 Å.", "This is the lowest state found from 26 collinear starts. The list's distances and energies, per Co or Fe atom, are from rougher runs with fewer k-points, on one structure close to the final one. With the two compared states relaxed and with the full k-points, this state lies 225 meV per Co or Fe atom below the state that parallel spins led to. Some spins of a parallel start turned over by themselves, so there is no relaxed parallel state to compare with. The list leaves out further states, from −84 up. In the list, the states at −213, −207, −88 and 0 are metals.", "In its magnetic order, a distortion strains the crystal by up to 1.7% and shifts atoms by up to 0.10 Å, which is averaged out in the structure that is given. Before that averaging, Fe has 4 Se (2 at 2.39, 1 at 2.41 and 1 at 2.44 Å); Co has 4 Se (2 at 2.38 and 2 at 2.44 Å)."]}}